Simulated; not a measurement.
{"formula": "Na2Mo2O7", "space_group": "Cmce", "property": "spin–orbit splittings at the band edges", "method": {"name": "r²SCAN with spin–orbit coupling", "program": "dft", "known_error": "In our tests on 11 semiconductors with no atom heavier than tellurium, r²SCAN's split-off energies were typically 5% under the measured ones (in Carrier and Wei, arXiv:cond-mat/0403409), while its gaps are usually too narrow, and its spin splittings have had only one test against measurement (Sakano et al., arXiv:1205.3005)."}, "notes": ["The bands, and so the gap, were made self-consistent with spin–orbit coupling, with no atom moved.", "The crystal has an inversion, which with time reversal keeps every level twofold, so no band's spins are split.", "Coordinates of k are in the reciprocal axes of the conventional cell.", "The remaining notes are on the crystal's structure and ground state.", "In a wide-gap oxide of Ti, V, Nb, Ta, Mo or W, the gap in r²SCAN is typically 0 to 15% below the measured edge of absorption, by our tests."], "caution": "The crystal's structure or ground state is in some doubt; see the notes after the results.", "values": {"r²SCAN_gap_without_the_coupling_eV": 3.53, "r²SCAN_gap_with_the_coupling_eV": 3.49, "valence_top_at": "near k = (0.42, 0, 0)", "conduction_bottom_at": "near k = (0.44, 0, 0.5)", "valence_spin_splitting_meV": 0, "valence_spin_splitting_coefficient_α_eV_Å": 0, "conduction_spin_splitting_meV": 0, "conduction_spin_splitting_coefficient_α_eV_Å": 0}, "structure": {"cell": {"a": 7.178, "b": 11.849, "c": 14.745}, "sites": [["Na", "8d", 0.2475, 0, 0], ["Na", "8f", 0, 0.1775, 0.1552], ["Mo", "8e", 0.25, 0.416, 0.25], ["Mo", "8f", 0, 0.2473, 0.9159], ["O", "8f", 0, 0.1243, 0.7184], ["O", "8f", 0, 0.1233, 0.4714], ["O", "8f", 0, 0.1394, 0.9981], ["O", "16g", 0.2001, 0.0063, 0.1619], ["O", "16g", 0.2015, 0.2334, 0.8455]], "relaxed_in": "r²SCAN", "starting_structure": "a calculated one from the Materials Project"}, "ground_state": {"method": "r²SCAN", "program": "dft", "energy_above_hull_meV_per_atom": 0, "magnetic_order": "none"}, "notes_on_the_results": {"notes": ["Without the coupling, neither edge is a threefold level that lies clear of the other bands, so no split-off energy is given.", "The remaining notes are on the crystal's structure and ground state.", "Learned potentials relaxed some other structures of this formula and put them higher, and DFT didn't calculate them, so one may still be lower."]}, "run_times": {"this_property": ["r²SCAN+SOC single point with band energies (44 atoms, 16 k-points, with a search for the band edges over many further k-points): 41 s on 16 vCPUs (AMD EPYC)."]}}